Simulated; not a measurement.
{"formula": "C20H26O16Zn2", "space_group": "P-1", "property": "Seebeck coefficient against doping and temperature", "of": {"carriers": "holes"}, "method": {"name": "Boltzmann equation at a constant relaxation time, on r²SCAN's bands with spin–orbit coupling and without rVV10", "program": "The DFT code and BoltzTraP2 26.3.1", "known_error": "In our only tests with gaps over 1 eV in r²SCAN, on three oxides and TiCoSb, whose gaps reach 2.2 eV, it fell short of all 14 measured coefficients, typically by a third. Our checks add no k-points between the lines that a note describes, so a value can occasionally be off by several times what they show, above all where many bands cross near an edge, as in a supercell."}, "notes": ["Each mass is that of one parabolic band with as many holes and the same conductivity or Seebeck coefficient.", "While one sign of carrier conducts, the coefficient depends on how the relaxation time changes with energy, and not on its length. The second set of values has scattering in proportion to the density of states, which in doped crystals missed measurements by more, nearly always falling short, and sometimes had the wrong sign.", "The highest power factor is sought among the dopings of 10¹⁷ to 10²¹ per cm³ that give the coefficient the carriers' own sign, and leave the Fermi level within 0.5 eV of the gap.", "Doping only moves the Fermi level in the static crystal's bands, which is crude at 10²¹ per cm³. Phonon drag and polarons are left out, and whether the crystal can be so doped or so heated isn't calculated.", "The remaining notes are on the crystal's structure and ground state.", "The gap in r²SCAN+rVV10 is typically 20 to 30% too narrow, by our tests."], "caution": "Some of these results are doubtful; see the notes after them.", "values": {"net_doping_per_cm3": [1e+18, 1e+19, 1e+20, 1e+21], "seebeck_coefficient_microvolt_per_K": {"300 K": [705, 506, 307, 98], "600 K": [725, 526, 326, 109], "900 K": [730, 532, 332, 116]}, "seebeck_coefficient_with_scattering_by_density_of_states_microvolt_per_K": {"300 K": [734, 535, 337, 129], "600 K": [745, 546, 346, 125], "900 K": [742, 544, 343, 124]}, "seebeck_coefficient_by_axis_microvolt_per_K": {"best conducting": {"300 K": [713, 515, 315, 104], "600 K": [730, 531, 331, 112], "900 K": [733, 535, 335, 118]}, "second": {"300 K": [664, 465, 264, 43], "600 K": [686, 487, 287, 71], "900 K": [700, 501, 301, 87]}, "third": {"300 K": [611, 412, 212, 1], "600 K": [655, 457, 257, 48], "900 K": [686, 487, 288, 89]}}, "conductivity_over_relaxation_time_1e18_per_ohm_m_s": {"300 K": [0.0045, 0.045, 0.45, 4.3], "600 K": [0.004, 0.04, 0.39, 3.6], "900 K": [0.0033, 0.033, 0.33, 2.9]}, "conductivity_over_relaxation_time_by_axis_1e18_per_ohm_m_s": {"best conducting": {"300 K": [0.012, 0.12, 1.2, 12], "600 K": [0.011, 0.11, 1.1, 9.9], "900 K": [0.0091, 0.091, 0.9, 8.0]}, "second": {"300 K": [0.0019, 0.019, 0.18, 1.1], "600 K": [0.0012, 0.012, 0.11, 0.79], "900 K": [0.00083, 0.0083, 0.081, 0.59]}, "third": {"300 K": [0.00017, 0.0017, 0.015, 0.057], "600 K": [7.7e-05, 0.00077, 0.0072, 0.04], "900 K": [4.9e-05, 0.00049, 0.0047, 0.031]}}, "fermi_level_below_the_valence_band_top_eV": {"300 K": [-0.16, -0.1, -0.04, 0.05], "600 K": [-0.35, -0.24, -0.11, 0.03], "900 K": [-0.56, -0.38, -0.2, 0.01]}, "conductivity_mass_in_electron_masses": {"300 K": [6.2, 6.2, 6.3, 6.6], "600 K": [7.1, 7.1, 7.2, 7.9], "900 K": [8.5, 8.5, 8.6, 9.8]}, "seebeck_mass_in_electron_masses": {"300 K": [5.2, 5.1, 5.0, 3.5], "600 K": [3.0, 3.0, 2.9, 2.0], "900 K": [2.1, 2.1, 2.0, 1.4]}, "highest_power_factor_over_relaxation_time_1e10_W_per_m_K2_s": {"300 K": 6.1, "600 K": 6.2, "900 K": 5.4}, "doping_at_that_power_factor_per_cm3": {"300 K": 4e+20, "600 K": 4e+20, "900 K": 4e+20}, "seebeck_coefficient_at_that_power_factor_microvolt_per_K": {"300 K": 185, "600 K": 198, "900 K": 200}, "gap_of_these_bands_eV": 2.93}, "structure": {"cell": {"a": 7.463, "b": 8.517, "c": 9.755, "alpha": 68.81, "beta": 77.68, "gamma": 85.86}, "sites": [["Zn", "2i", 0.0336, 0.1458, 0.1134], ["H", "2i", 0.1035, 0.1258, 0.5595], ["H", "2i", 0.1724, 0.5813, 0.9759], ["H", "2i", 0.2554, 0.5138, 0.6967], ["H", "2i", 0.2828, 0.6057, 0.2282], ["H", "2i", 0.3162, 0.8908, 0.0787], ["H", "2i", 0.2473, 0.8074, 0.5998], ["H", "2i", 0.2969, 0.7385, 0.899], ["H", "2i", 0.2783, 0.887, 0.2434], ["H", "2i", 0.3724, 0.0609, 0.3874], ["H", "2i", 0.4144, 0.0375, 0.6422], ["H", "2i", 0.4362, 0.3056, 0.0259], ["H", "2i", 0.4383, 0.1138, 0.0851], ["H", "2i", 0.466, 0.7094, 0.5866], ["C", "2i", 0.1485, 0.1933, 0.802], ["C", "2i", 0.1599, 0.3063, 0.2595], ["C", "2i", 0.153, 0.2523, 0.5312], ["C", "2i", 0.1825, 0.3083, 0.6419], ["C", "2i", 0.1878, 0.3617, 0.382], ["C", "2i", 0.2413, 0.473, 0.6065], ["C", "2i", 0.2525, 0.5238, 0.3449], ["C", "2i", 0.2772, 0.5801, 0.4571], ["C", "2i", 0.3756, 0.8007, 0.5233], ["C", "2i", 0.4684, 0.9704, 0.4439], ["O", "2i", 0.0816, 0.164, 0.2984], ["O", "2i", 0.1283, 0.2613, 0.8999], ["O", "2i", 0.146, 0.0364, 0.8315], ["O", "2i", 0.1881, 0.6874, 0.8901], ["O", "2i", 0.2151, 0.3968, 0.1248], ["O", "2i", 0.2669, 0.9579, 0.141], ["O", "2i", 0.3362, 0.7421, 0.411], ["O", "2i", 0.479, 0.7884, 0.9644]], "relaxed_in": "r²SCAN+rVV10", "starting_structure": "a measured one from the Crystallography Open Database"}, "ground_state": {"method": "r²SCAN+rVV10", "program": "dft", "energy_above_hull_meV_per_atom": 138, "magnetic_order": "none"}, "notes_on_the_results": {"notes": ["The holes are so heavy that they may hop rather than move in bands, which the calculation assumes.", "The bands have a gap of 2.93 eV, against a gap of 2.93 eV without spin–orbit coupling.", "Within 0.3 eV of their top, the valence bands have maxima at the zone-boundary point k = (0.5, 0, 0.5) (one valley) and at Γ (one valley, 0.28 eV lower). Here k is in the reciprocal axes of the conventional cell. Valleys with a barrier of under 15 meV between them count as one. Where two bands cross, the interpolation can make the crossing look like a valley.", "The sums count the calculated bands' states within 1.2 eV of the band edges, with BoltzTraP2's limit on the Fermi function's argument (fd._FD_XMAX) set to 60. For the second set, our script finds the mean squared velocity at each energy in bins of 0.005 meV, on up to eight randomly shifted k-meshes.", "BoltzTraP2 interpolated the bands from 322 k-points that symmetry leaves distinct, and misses further points near the edges by about 2 meV. The crystal's lattice planes lie up to 8.9 Å apart, so each k-point near a band edge was put on a line of 16 across the zone, at right angles to those planes. As a check, the sums were repeated with lines of half as many, and with a Fourier series that is smoother from one line to the next, each time with other random shifts. That changes the given tables of Seebeck coefficients and conductivities by 1% or less, with a coefficient's size taken as at least 86 μV/K and at most 500.", "The values without an axis are for grains of all orientations side by side. In so low a symmetry the axes are the conductivity's principal ones, which are found anew at each doping and temperature. It can conduct under 5% as well along the third as it does at best, so the coefficient there is of little use."]}, "run_times": {"this_property": ["r²SCAN single point, 2 runs (64 atoms): 10 s (18 k-points) and 31 s (80 k-points) on 16 vCPUs (AMD EPYC).", "r²SCAN single point with band energies, 2 runs (64 atoms, 18 k-points): 24 s (bands at 69 k-points) and 26 s (bands at 94 k-points) on 16 vCPUs (AMD EPYC).", "r²SCAN+SOC single point with band energies, 2 runs (64 atoms, 18 k-points): 85 s (bands at 36 k-points) and 95 s (bands at 42 k-points) on 16 vCPUs (Intel Xeon).", "r²SCAN+SOC single point with band energies, 2 runs (64 atoms, 18 k-points, bands at 143 k-points): 4.9 to 26 min each on 16 vCPUs (Intel Xeon).", "BoltzTraP2, band interpolation and Boltzmann transport, 3 runs (64 atoms, 12 bands): from 22 s (162 irreducible k-points) to 28 s (322 irreducible k-points) on 4 vCPUs (AMD EPYC), summing to 78 s.", "BoltzTraP2, band interpolation and search for valleys (64 atoms, 12 bands, 42 irreducible k-points): 2 s on 4 vCPUs (AMD EPYC).", "Together these used 9.6 vCPU-hours."]}}